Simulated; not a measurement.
{"formula": "Sc12InAl3", "space_group": "P4/mmm", "property": "electric field gradients and quadrupole couplings", "method": {"name": "r²SCAN", "program": "dft", "known_error": "In our tests on 74 crystals, none a known magnet or with a U, 83 quadrupole couplings lay typically 10% from the measured ones, but small ones can be far off, and in four salts with nearly degenerate d orbitals Fe's Mössbauer splittings were mostly 1.6 to 3 times too large."}, "notes": ["The gradients are for atoms at rest. Vzz is the tensor's principal value of largest size. A coupling is the size of eQVzz/h, for the isotope's tabulated quadrupole moment Q (Stone, IAEA, INDC(NDS)-0833, 2021). A site's number counts its element's sites in the structure's order.", "Spin–orbit coupling is left out, which can move the gradients at and beside In. In our tests it moved some heavy elements' by next to nothing, and Bi's in Bi₂Se₃ by over half.", "The gradients are those of the magnetic state, whose order, uneven filling of the orbitals or slight distortion can give a site a gradient or an asymmetry that the structure's symmetry forbids. Where it makes a site's atoms differ, the largest is given. An NQR line leaves out the hyperfine field of that order, which would split it.", "The remaining notes are on the crystal's structure and ground state.", "r²SCAN can give a metal moments that are too large, or that the real one lacks, and can choose the wrong order."], "caution": "Some of these results are doubtful; see the notes after them.", "structure": {"cell": {"a": 4.464, "c": 17.841}, "sites": [["Sc", "1a", 0, 0, 0], ["Sc", "1b", 0, 0, 0.5], ["Sc", "2g", 0, 0, 0.2516], ["Sc", "4i", 0, 0.5, 0.1286], ["Sc", "4i", 0, 0.5, 0.3761], ["In", "1c", 0.5, 0.5, 0], ["Al", "1d", 0.5, 0.5, 0.5], ["Al", "2h", 0.5, 0.5, 0.2516]], "relaxed_in": "r²SCAN", "starting_structure": "a calculated one from the Alexandria database"}, "values": {"sites": {"Sc1": {"Vzz_1e21_V_per_m2": -1.04, "asymmetry": 0.0, "isotope": "45Sc", "quadrupole_coupling_size_MHz": 5.51, "highest_NQR_line_MHz": 1.18}, "Sc2": {"Vzz_1e21_V_per_m2": -1.03, "asymmetry": 0.0, "isotope": "45Sc", "quadrupole_coupling_size_MHz": 5.48, "highest_NQR_line_MHz": 1.18}, "Sc3": {"Vzz_1e21_V_per_m2": -0.99, "asymmetry": 0.0, "isotope": "45Sc", "quadrupole_coupling_size_MHz": 5.25, "highest_NQR_line_MHz": 1.13}, "Sc4": {"Vzz_1e21_V_per_m2": -1.26, "asymmetry": 0.08, "isotope": "45Sc", "quadrupole_coupling_size_MHz": 6.72, "highest_NQR_line_MHz": 1.44}, "Sc5": {"Vzz_1e21_V_per_m2": -0.78, "asymmetry": 0.06, "isotope": "45Sc", "quadrupole_coupling_size_MHz": 4.12, "highest_NQR_line_MHz": 0.883}, "In": {"Vzz_1e21_V_per_m2": 1.28, "asymmetry": 0.0, "isotope": "115In", "quadrupole_coupling_size_MHz": 24.0, "highest_NQR_line_MHz": 4.0}, "Al1": {"Vzz_1e21_V_per_m2": -0.04, "asymmetry": 0.0, "Vzz_axis": "along c", "isotope": "27Al", "quadrupole_coupling_size_MHz": 0.154, "highest_NQR_line_MHz": 0.046}, "Al2": {"Vzz_1e21_V_per_m2": -0.11, "asymmetry": 0.0, "Vzz_axis": "along c", "isotope": "27Al", "quadrupole_coupling_size_MHz": 0.383, "highest_NQR_line_MHz": 0.115}}}, "ground_state": {"method": "r²SCAN", "program": "dft", "energy_above_hull_meV_per_atom": 31, "magnetic_order": "ferromagnetic"}, "notes_on_the_results": {"notes": ["By Löwdin's projections, Al1's p orbital along the axis of Vzz holds 0.98 electrons, and the two across it 0.98 each on average; Al2's p orbital along the axis of Vzz holds 0.98 electrons, and the two across it 0.98 each on average. These counts move charge from anions to cations, so they compare only between sites with like neighbours, and to about 0.03 electron. In our tests an imbalance of under 0.2 electron followed the gradient poorly.", "At Sc1, Sc2, Sc3, Sc4, Sc5 and In, a coarser mesh of k-points may change the gradient by up to a quarter, or by 0.04 × 10²¹ V/m² where it is small."]}, "run_times": {"this_property": ["r²SCAN single point with electric field gradients, 2 runs (16 atoms, spin-polarised): 30 s (256 k-points) and 50 s (588 k-points) on 16 vCPUs (AMD EPYC).", "r²SCAN single point (16 atoms, 676 k-points, spin-polarised): 65 s on 16 vCPUs (AMD EPYC).", "Together these used 39 vCPU-minutes."]}}